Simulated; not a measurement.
{"formula": "ZrO2", "space_group": "P2_1/c", "property": "band gap under pressure", "method": {"name": "r²SCAN, from cells of slightly less and more volume with the shape and atoms relaxed, at 0 K", "program": "dft", "known_error": "In our tests of r²SCAN on nine mostly stiff crystals without moments, the gap's dE/d ln V was on average 1.0 eV from the measured one and its dE/dP 7 meV per GPa, though a soft crystal's error per GPa can be many times that."}, "notes": ["The remaining notes are on the crystal's structure and ground state.", "The gap in r²SCAN is typically 20 to 30% too narrow, by our tests."], "caution": "Some of these results are doubtful; see the notes after them.", "values": {"gap_slope_with_pressure_meV_per_GPa": null, "gap_slope_with_log_volume_eV": null, "least_direct_gap_slope_with_log_volume_eV": null, "hydrostatic_bulk_modulus_GPa": 176}, "measured": ["The measured bulk modulus is 187 GPa (quoted by Delarmelina et al., Physical Chemistry Chemical Physics, 2020).", "Crystals usually soften as they warm, so a modulus that is measured at room temperature tends to lie below the true one at 0 K.", "Measured: bulk modulus 159 GPa (powder, 298 K, synchrotron X-ray diffraction under hydrostatic pressure).", "Measured: bulk modulus 210 GPa (ZrO2 type, 7-coordinated)."], "structure": {"cell": {"a": 5.154, "b": 5.226, "c": 5.331, "beta": 99.41}, "sites": [["Zr", "4e", 0.2239, 0.0421, 0.2903], ["O", "4e", 0.0503, 0.7573, 0.0222], ["O", "4e", 0.4311, 0.1671, 0.6554]], "relaxed_in": "r²SCAN", "starting_structure": "a calculated one from the Open Quantum Materials Database"}, "ground_state": {"method": "r²SCAN", "program": "dft", "energy_above_hull_meV_per_atom": 0, "band_gap_eV": 4.16, "magnetic_order": "none"}, "notes_on_the_results": {"notes": ["With 2% less and more volume (steps of 0.02 in ln V), and the shape and atoms relaxed, the pressure changes by +3.19 and −3.83 GPa, which is a bulk modulus of 176 GPa. Each 1% of volume changes a by 0.42%, b by 0.04% and c by 0.58%, and the angles too.", "The r²SCAN gap changes by +59 meV when squeezed and by +18 meV when stretched. Those make no single slope. The squeezed side alone gives a dE/d ln V of −2.96 eV and the stretched side 0.92, and neither counts as a result.", "The least direct gap changes by +62 meV when squeezed and by +14 meV when stretched. Those make no single slope. The squeezed side alone gives a dE/d ln V of −3.09 eV and the stretched side 0.69, and neither counts as a result.", "The remaining notes are on the crystal's structure and ground state.", "The crystal's relaxation moved far from the starting structure."]}, "run_times": {"this_property": ["r²SCAN relaxation in a fixed cell, 9 runs (12 atoms, 280 k-points): from 7 s (1 step) to 16 s (5 steps) on 16 vCPUs (AMD EPYC), summing to 2.0 min.", "r²SCAN single point with band energies, 3 runs (12 atoms, 72 k-points, bands at 82 k-points): 12 s each on 4 vCPUs (AMD EPYC), summing to 36 s.", "Together these used 34 vCPU-minutes."]}}